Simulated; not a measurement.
{"formula": "La2ScNi9", "space_group": "R-3m", "property": "orbital make-up of the electronic states", "method": {"name": "r²SCAN, with Löwdin's projections of the states", "program": "our DFT code", "known_error": "In our tests on 61 crystals, our DFT code and VASP agreed within 0.05 eV on a centre and 1 point on a share nine times in ten, but another choice of orbitals often changes a share by 10 to 60% of itself, and typically moves a centre by 0.1 eV, or by 0.3 for an early metal's d and 0.7 for a metal's p."}, "notes": ["Our DFT code projects the states on free atoms' orbitals, made orthogonal by Löwdin's method, and our own script averages over energy, so counts and shares are approximate.", "A shell's centre is the mean energy of the middle 80% of its filled states, over all its element's atoms, and its marks are the means around their 10% and 90% points. Its count includes its share of the bonds, so a formally empty shell has one too.", "Energies are from the Fermi level, and states are counted down to −12 eV, or −17 for La 5d and Sc 3d. A shell may have gaps between its marks, so its centre is a mean and needn't be a level. Weight in a distant band can pull a mark far out, and the centre too.", "Densities of states are of both spins, and are converged to about 5%, except beside narrow peaks and in dips. Those at the Fermi level are averaged over about 0.1 eV, so beside a steep edge they take in its tail.", "The rest of the states lies in shells that aren't named, such as most elements' outer s, or in no orbital, as between the atoms. Most metals' empty p shells aren't projected on, so their neighbours' counts and shares take in part of that weight.", "The d shells of La and Sc are wide enough to take in part of the neighbours' states, so their weight in the filled states and at the Fermi level can be too high.", "The f shell of La is empty in the free atom, so its count is mixed in from other states, and its weight in the filled states and at the Fermi level depends much on the projection."], "caution": "The crystal's structure or ground state is in some doubt; see the notes after the results.", "values": {"filled_shells": {"La 5d": {"electrons_per_atom": 2.7, "centre_eV": -2.82, "lower_mark_eV": -4.9, "upper_mark_eV": -1.0}, "La 4f": {"electrons_per_atom": 0.3, "centre_eV": -1.92, "lower_mark_eV": -3.4, "upper_mark_eV": -0.7}, "Sc 3d": {"electrons_per_atom": 1.8, "centre_eV": -2.51, "lower_mark_eV": -4.7, "upper_mark_eV": -0.6}, "Ni 3d": {"electrons_per_atom": 8.8, "centre_eV": -2.03, "lower_mark_eV": -3.5, "upper_mark_eV": -0.8}}, "states_at_the_fermi_level_per_eV_per_atom": 0.66, "mean_states_per_eV_per_atom_in_ranges_from_the_fermi_level": {"−1.5 to 0 eV": 1.75, "−0.3 to 0 eV": 0.64, "0 to 0.3 eV": 0.9, "0 to 1.5 eV": 0.76}, "shares_at_the_fermi_level_percent": {"Ni 3d": 69, "La 5d": 8, "Sc 3d": 6, "La 4f": 1, "the rest": 16}, "states_at_the_fermi_level_per_eV_per_atom_of_its_element": {"La 5d": 0.32, "La 4f": 0.052, "Sc 3d": 0.44, "Ni 3d": 0.61}}, "structure": {"cell": {"a": 4.89, "c": 24.987}, "sites": [["La", "6c", 0, 0, 0.1359], ["Sc", "3a", 0, 0, 0], ["Ni", "3b", 0, 0, 0.5], ["Ni", "6c", 0, 0, 0.3329], ["Ni", "18h", 0.1663, 0.8337, 0.4104]], "relaxed_in": "r²SCAN", "starting_structure": "a calculated one from the Alexandria database"}, "ground_state": {"method": "r²SCAN", "program": "our DFT code", "energy_above_hull_meV_per_atom": 53, "magnetic_order": "antiferromagnetic", "kind_of_order_is_decided_in_this_method": false}, "notes_on_the_results": {"notes": ["Within 1.5 eV of the Fermi level the density of states, per eV and atom and averaged over about 0.1 eV, is highest (3.01) at −1.15 eV. Within 1.5 eV of the Fermi level it is lowest (0.50) at +0.45 eV.", "The remaining notes are on the crystal's structure and ground state.", "The magnetic order is undecided, since the lowest states are too close to rank with confidence. DFT often gives a metal weak moments that the real one lacks, so this one's may not be real."]}, "run_times": {"this_property": ["Our DFT code, r²SCAN single point with density of states (24 atoms, 9×9×9 k-mesh, 16×16×16 k-mesh for the density of states, spin-polarised): 18 min on 16 vCPUs (Intel Xeon)."]}}